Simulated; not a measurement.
{"formula": "Sr3Ga3NbSi2O14", "space_group": "P321", "property": "electronic permittivity and Born charges", "method": {"name": "HSE06 perturbation theory, with the ions held, on the structure from r²SCAN", "program": "dft", "known_error": "In our tests of HSE06 on 19 crystals without moments, the electronic permittivity was typically 2% from the measured one, and at worst 35% too low."}, "notes": ["The indices and the reflectance, at normal incidence, hold well below the gap and above the vibrations, and the polarisability is by Clausius and Mossotti's relation. A single permittivity is a mean over directions, and the single index and the reflectance follow from the mean electronic permittivity. The principal indices are listed lowest first, and the birefringence is their spread.", "Tensors have x along a and y in the plane of a and b, and a Born tensor is that of the atom at its site's listed position, with a row for each direction of the field. An element's sites are numbered in the structure's order.", "The structure's stability wasn't tested in HSE06.", "The remaining notes are on the crystal's structure and ground state.", "In a wide-gap oxide of Ti, V, Nb, Ta, Mo or W, the gap in r²SCAN is typically 0 to 15% below the measured edge of absorption, by our tests."], "caution": "Some of these results are doubtful; see the notes after them.", "values": {"electronic_permittivity": 3.17, "refractive_index": 1.78, "principal_refractive_indices": [1.759, 1.759, 1.822], "birefringence": 0.064, "reflectance_below_the_gap": 0.079, "electronic_polarisability_Å3_per_formula_unit": 30.4, "electronic_permittivity_tensor": [[3.09, 0, 0], [0, 3.09, 0], [0, 0, 3.32]], "born_charges_e": [{"site": "Sr", "mean": 2.53, "tensor": [[2.86, 0, 0], [0, 2.4, -0.07], [0, -0.13, 2.33]]}, {"site": "Ga", "mean": 3.0, "tensor": [[3.25, 0, 0], [0, 2.44, 0.37], [0, -0.35, 3.32]]}, {"site": "Nb", "mean": 6.03, "tensor": [[5.35, 0, 0], [0, 5.35, 0], [0, 0, 7.38]]}, {"site": "Si", "mean": 3.14, "tensor": [[3.23, 0.06, 0], [-0.06, 3.23, 0], [0, 0, 2.97]]}, {"site": "O1", "mean": -1.84, "tensor": [[-1.68, 0.02, 0], [-0.02, -1.68, 0], [0, 0, -2.16]]}, {"site": "O2", "mean": -2.23, "tensor": [[-1.51, 0.02, 0.34], [0.03, -2.52, 0.89], [0.33, 1.0, -2.66]]}, {"site": "O3", "mean": -1.97, "tensor": [[-2.7, 0.28, -0.09], [0.33, -1.56, -0.1], [-0.1, -0.1, -1.67]]}]}, "structure": {"cell": {"a": 8.3, "c": 5.081}, "sites": [["Sr", "3e", 0.4281, 0, 0], ["Ga", "3f", 0.746, 0, 0.5], ["Nb", "1a", 0, 0, 0], ["Si", "2d", "1/3", "2/3", 0.464], ["O", "2d", "1/3", "2/3", 0.7782], ["O", "6g", 0.0941, 0.2217, 0.7682], ["O", "6g", 0.1668, 0.6927, 0.3305]], "relaxed_in": "r²SCAN", "starting_structure": "a calculated one from the Materials Project"}, "ground_state": {"method": "r²SCAN", "program": "dft", "energy_above_hull_meV_per_atom": 0, "magnetic_order": "none"}, "notes_on_the_results": {"notes": ["Those differ slightly, which adds to the error of any difference between the runs, and can by itself fail a check.", "The field's k-mesh was a little too coarse. So HSE06's response is corrected by two thirds of the change that r²SCAN shows from that mesh to a converged one, since HSE06's electronic permittivity changed by about that share in our tests. Uncorrected, the mean electronic permittivity is 3.15.", "The remaining notes are on the crystal's structure and ground state.", "Learned potentials relaxed some other structures of this formula and put them higher, and DFT didn't calculate them, so one may still be lower."]}, "run_times": {"this_property": ["HSE06 single point (23 atoms, 9 k-points): 13 s on 16 vCPUs (AMD EPYC).", "HSE06 DFPT permittivity and Born charges with their ground state (23 atoms, 9 k-points): 4.8 min on 16 vCPUs (AMD EPYC).", "r²SCAN DFPT permittivity and Born charges with their ground state (23 atoms, 9 k-points): 1.8 min on 4 vCPUs (Intel Xeon).", "r²SCAN DFPT permittivity and Born charges with their ground state (23 atoms, 36 k-points, further k-points of its own for the field's response): 17 s on 16 vCPUs (AMD EPYC).", "Together these used 91 vCPU-minutes."]}}